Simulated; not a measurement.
{"formula": "MgW2O6", "space_group": "Pmn2_1", "property": "a calculation that gave no result", "of": {"calculation": "the phonons' Boltzmann equation", "settings": {"functional": "r2SCAN+U", "temperature": 300, "grain": 100}}, "method": {"name": "the phonons' Boltzmann equation, for the crystal as relaxed in r²SCAN+U (U = 3 eV on W)", "program": "dft"}, "notes": ["The remaining notes are on the crystal's structure and ground state.", "The gap in r²SCAN+U may be too narrow, but a U on Mo or W can also open a gap in a crystal that is really a metal.", "The magnetic orders were compared without spin–orbit coupling, which is strong on W, and can change which is lowest.", "r²SCAN+U can choose the wrong magnetic order, or give one to a crystal that really has none.", "A U can give moments to a compound with one d electron that really has none, as it does the metal SrVO₃, and VO₂, whose ions really pair."], "caution": "The crystal's structure or ground state is in some doubt; see the notes after the results.", "structure": {"cell": {"a": 7.517, "b": 5.439, "c": 5.093}, "sites": [["Mg", "2a", 0, 0.1779, 0], ["W", "4b", 0.2463, 0.7412, 0.0185], ["O", "2a", 0, 0.2707, 0.387], ["O", "2a", 0, 0.7946, 0.1304], ["O", "4b", 0.1824, 0.4463, 0.8584], ["O", "4b", 0.1914, 0.9839, 0.7499]], "relaxed_in": "r²SCAN+U (U = 3 eV on W)", "starting_structure": "a calculated one from the Alexandria database"}, "ground_state": {"method": "r²SCAN+U", "program": "dft", "energy_above_hull_meV_per_atom": 133, "magnetic_order": "antiferromagnetic"}, "notes_on_the_results": {"notes": ["The conductivity isn't settled, since in 1 of the first 2 pairs of displaced supercells the electrons settled with other magnetic moments than the crystal's at rest.", "The remaining notes are on the crystal's structure and ground state.", "Against the structure on which the magnetic orders were first compared, the lowest one's relaxation strains the crystal by up to 1.4% and shifts atoms by up to 0.07 Å."]}, "run_times": {"this_calculation": ["Drawing of randomly displaced supercells: 3 s on 4 vCPUs (AMD EPYC).", "r²SCAN+U single point, 4 runs (spin-polarised): from 33 s (54 atoms, 12 k-points) to 6.5 min (90 atoms, 2×2×2 k-mesh) on 16 vCPUs, summing to 15 min.", "Together these used 4.1 vCPU-hours."]}}